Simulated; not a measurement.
{"formula": "BaF2", "space_group": "Fm-3m", "property": "a first look at the phonon spectrum and its stability", "method": {"name": "harmonic phonons in a learned potential, starting from the crystal as relaxed in r²SCAN", "program": "the learned potential PET-OMat", "settings": {"potential": "PET-OMat"}, "run_in": "PET-OMat", "by_quantity": ["standard entropy: PET-OMat, harmonic, on a structure that the potential relaxed and DFT didn't, at 298 K", "heat capacity: PET-OMat, harmonic, at constant volume, on a structure that the potential relaxed and DFT didn't, at 298 K", "highest phonon at Γ without LO–TO splitting: PET-OMat, harmonic, on a structure that the potential relaxed and DFT didn't"], "in_general": "The potential, and not DFT, relaxes the crystal. Force constants come from moving each atom in a supercell. A potential has no electric fields or spins, so the LO–TO splitting is missing. In PET-MAD, 14 of 217 non-magnetic crystals known at room temperature have imaginary modes, and nine in ten of the stable ones' entropies lie within 8% of measured ones (CRC Handbook; Robie and Hemingway, 1995). The potential gives the forces, and no DFT is run. Our own scripts relax the crystal, and find the force constants and frequencies at the calculated wavevectors. phonopy interpolates, and the scripts sum over its modes."}, "notes": ["Dispersion: every mode's frequency in cm⁻¹ along three lines from Γ, in the reciprocal axes of the conventional cell, up to the wave that doubles the primitive cell. A point with * is interpolated."], "values": {"has_no_imaginary_phonon_by_a_learned_potential": true, "lowest_optical_phonon_at_Γ_(negative_if_imaginary)_by_a_learned_potential_in_cm⁻¹": 173, "highest_phonon_at_Γ_without_the_LO_shift_by_a_learned_potential_in_cm⁻¹": 236, "lowest_phonon_among_the_waves_that_double_the_cell_(negative_if_imaginary)_by_a_learned_potential_in_cm⁻¹": 66, "most_imaginary_phonon_(negative_or_0_if_there_is_none)_by_a_learned_potential_in_cm⁻¹": 0, "top_of_the_phonon_spectrum_by_a_learned_potential_in_cm⁻¹": 320, "mean_phonon_frequency_by_a_learned_potential_in_cm⁻¹": 173, "ratio_of_the_lowest_phonon_gap's_upper_edge_to_its_lower_(1_if_there_is_no_gap)_by_a_learned_potential": 1, "zero-point_energy_by_a_learned_potential_in_meV_per_atom": 32.2, "vibrational_entropy_at_298_K_by_a_learned_potential_in_J/(K·mol_of_atoms)": 32.8, "harmonic_heat_capacity_at_298_K_by_a_learned_potential_in_J/(K·mol_of_atoms)": 23.4}, "structure": {"cell": {"a": 6.195}, "sites": [["Ba", "4a", 0, 0, 0], ["F", "8c", 0.25, 0.25, 0.25]], "relaxed_in": "r²SCAN", "starting_structure": "a measured one from the Crystallography Open Database"}, "notes_on_the_results": {"notes": ["Harmonic phonons in the learned potential PET-OMat, which learned PBE, from moving each atom in a supercell at least 17 Å across. The potential itself relaxed the crystal, to 20.63 Å³ per atom, and every value here is for that structure, which DFT didn't relax. The potential has no electric fields, so a polar insulator's LO–TO splitting is missing, and the top of its spectrum may be too low.", "Stability: no mode is imaginary at the wavevectors that were calculated, and the interpolation finds none between them, though it can miss a weak instability to a uniform strain.", "At Γ the optical modes are at 173 (×3) and 236 (×3) cm⁻¹. The whole spectrum's top is 320 cm⁻¹.", "On the zone's boundary, where a wave doubles the cell, the lowest mode at each point is 66 cm⁻¹ at L and 90 cm⁻¹ at X. The softest has 91% of its kinetic energy on Ba, and moves the atoms mostly across the wavevector. Ba moves furthest.", "The spectrum has no gap wider than 6 cm⁻¹.", "The mean frequency is 173 cm⁻¹. By element it is 103 for Ba and 208 for F. At 298 K the root-mean-square displacement along one axis is 0.094 Å for Ba and 0.118 Å for F.", "The zero-point energy is 32.2 meV per atom, and the vibrational free energy, with it, is −19 meV per atom at 298 K, −151 at 600 K and −385 at 1000 K. At 298 K the entropy is 32.8 and the heat capacity at constant volume 23.4 J/(K·mol of atoms), which is 94% of 3R. These leave out anharmonicity, thermal expansion and any part of the electrons or spins.", "Along (ζ, 0, 0), ζ = 0: 0 (×3), 173 (×3), 236 (×3); ζ = 1/4*: 30 (×2), 56, 177 (×2), 226, 235 (×2), 246; ζ = 1/2: 59 (×2), 104, 170 (×2), 196, 232 (×2), 314; ζ = 3/4*: 82 (×2), 139, 157, 163 (×2), 228 (×2), 316; ζ = 1: 90 (×2), 136, 150, 167 (×2), 225 (×2), 306.", "Along (ζ, ζ, 0), ζ = 0: as above; ζ = 1/4*: 39, 45, 77, 179, 181, 225, 225, 235, 279; ζ = 1/2: 69, 91, 122, 165, 192, 200, 204, 237, 290; ζ = 3/4*: 86, 112, 129, 146, 170, 184, 218, 232, 292; ζ = 1: 90 (×2), 136, 150, 167 (×2), 225 (×2), 306.", "Along (ζ, ζ, ζ), ζ = 0: as above; ζ = 1/8*: 25 (×2), 50, 176 (×2), 227, 233 (×2), 240; ζ = 1/4: 47 (×2), 93, 180 (×2), 222, 227 (×2), 300; ζ = 3/8*: 62 (×2), 125, 184 (×2), 214, 220 (×2), 298; ζ = 1/2: 66 (×2), 138, 191 (×2), 213 (×2), 218, 273."]}, "run_times": {"this_calculation": ["The learned potential PET-OMat, relaxation, and finite-displacement phonons in a supercell (192 atoms, 18 displacements): 32 s on 4 vCPUs (AMD EPYC).", "phonopy, phonon spectrum and thermal properties from given force constants (3 atoms): 2 s on 4 vCPUs (Intel Xeon).", "phonopy, phonon dispersion from given force constants (3 atoms): 2 s on 4 vCPUs (Intel Xeon).", "Together these used 2.4 vCPU-minutes."]}}